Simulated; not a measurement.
{"formula": "Dy2O3", "space_group": "Ia-3", "property": "a dopant's or impurity's charge states, levels and formation energy", "of": {"defect": "Si on Dy's site", "site": ["Dy", "24d", 0.2823, 0, 0.25]}, "series": ["Guests on Dy's site in Dy2O3 (Ia-3)", "Si on Dy's site in different crystals"], "results": {"r²SCAN": {"method": {"name": "r²SCAN supercell at one k-point, searched from several starting structures in PBEsol, corrected for its size, and set against HSE06's band edges, with the energies of the states that are stable or nearly so from a larger supercell of 160 atoms", "program": "VASP 6.6.1 for the supercells and the alignment of the band edges, and our DFT code for the host's permittivities, gap in HSE06 and competing phases, with our own scripts for the search, the relaxations and the size correction", "known_error": "As it's run here, 16 levels of single donors were 0.12 eV from measured ones on average, or 39% of their mean depth. It gave no value for 4 more, which may be the harder ones. The tests of the method as it's run here weren't blind: the calculation, and our rules for which values count, were refined after results on those cases had been seen, though nothing was fitted to them. With earlier builds and no larger supercell, a blind test missed our pass mark on 20 donors, whose depths were 0.15 eV from measured ones on average (75% of the mean depth). Formation energies were checked only for 8 interstitial 3d metals in Si, and were 0.43 eV (16%) from measured ones on average, and mostly too low.", "formation_energies": "They are VASP's, all lowered by 0.23 eV, which is our DFT code's difference from it on single points at a charge of +1, each with its own elements. That is because VASP's PAW files here are lighter. For these runs in our DFT code, VASP's structures were stretched evenly by 0.67% in length, to its own lattice for this crystal."}, "values": {"host_band_gap_in_HSE06_eV": 5.45, "stable_charges": null, "transition_levels": [{"charges": "+1/0", "above_valence_band_eV": null, "below_conduction_band_eV": null}], "formation_energy_with_fermi_level_at_valence_band_top_eV": {"+1": -1.47, "0": null}, "formation_energy_with_fermi_level_in_mid_gap_eV": 1.25, "growth_for_these_energies": {"favours_the_defect": "most", "chemical_potentials_from_elements_at_0_K_eV": {"Si": 0.0, "Dy": -2.05}, "in_equilibrium_with": ["elemental Si", "solid Dy₂SiO₅ from the Materials Project"]}, "unpaired_electrons_outside_4f_shells": {"+1": 0, "0": 1}}, "bader_charges": {"method": "Bader's partition of r²SCAN's density in our DFT code, on VASP's structures and spins, in units of e. They are usually much smaller than formal charges. For these runs in our DFT code, VASP's structures were stretched evenly by 0.67% in length, to its own lattice for this crystal.", "by_the_cell's_charge": {"+1": {"guest": 3.26, "atom_that_it_replaces": 2.16, "nearest_neighbours": [{"element": "O", "count": 4, "mean_charge": -1.6, "in_the_perfect_crystal": -1.44}]}, "−2": {"guest": 1.08, "atom_that_it_replaces": 2.16, "nearest_neighbours": [{"element": "O", "count": 2, "mean_charge": -1.6, "in_the_perfect_crystal": -1.44}]}}}, "second_code": {"method": "Our DFT code repeated the stable states in r²SCAN as single points on VASP's structures and spins, with its own PAW files and its own energies of the elements. It then searched each for a lower electronic state, with the spin free and the atoms held. The structures, the band edges, any change in a larger supercell and any hydrogen-like estimate are taken from the first calculation, so those aren't checked. For these runs in our DFT code, VASP's structures were stretched evenly by 0.67% in length, to its own lattice for this crystal. For a localised carrier only the closed shell at its structure was repeated, since its energy is taken from that.", "formation_energy_from_the_elements_in_mid_gap": {"VASP_eV": 3.53, "dft_eV": 3.3, "difference_as_percent": -6.7}, "search_by_charge": {"+1": "It found no state more than 0.05 eV lower.", "−2": "It found no state more than 0.05 eV lower."}}}, "HSE06": {"method": {"name": "HSE06 supercell at one k-point, with the atoms relaxed from where r²SCAN left them after a search in PBEsol, and corrected for its size, with r²SCAN's changes of energy in a larger supercell of 160 atoms", "program": "Our DFT code, after the semilocal runs in VASP 6.6.1, with our own scripts for the search, the relaxations and the size correction", "known_error": "As it's run here, 19 levels of single donors were 0.10 eV from measured ones on average, or 32% of their mean depth. It gave no value for 1 more, which may be the harder ones. The tests of the method as it's run here weren't blind: the calculation, and our rules for which values count, were refined after results on those cases had been seen, though nothing was fitted to them. With an earlier build of VASP, no larger supercell and the atoms held, a blind test missed our pass mark on 20 donors, whose depths were 0.13 eV from measured ones on average (59% of the mean depth)."}, "values": {"host_band_gap_eV": 5.46, "stable_charges": null, "transition_levels": [{"charges": "+1/0", "above_valence_band_eV": 4.85, "below_conduction_band_eV": 0.61}, {"charges": "0/-2", "above_valence_band_eV": null, "below_conduction_band_eV": null}], "capture_of_a_carrier": {"charge_before": 0, "captures": "hole", "zero_phonon_line_eV": 4.85, "relaxation_energy_eV": 0.96, "mean_phonon_energy_meV": 51, "huang_rhys_factor": 18.9, "classical_barrier_to_nonradiative_capture_eV": 3.93, "emission_peak_if_radiative_eV": 3.89, "emission_width_at_300_K_eV": 0.6}}}, "DD-RSH-CAM": {"method": {"name": "DD-RSH-CAM supercell at one k-point, with the atoms relaxed from where r²SCAN left them after a search in PBEsol, and corrected for its size, with r²SCAN's changes of energy in a larger supercell of 160 atoms", "program": "Our DFT code, after the semilocal runs in VASP 6.6.1, with our own scripts for the search, the relaxations and the size correction", "known_error": "As it's run here, 20 levels of single donors were 0.15 eV from measured ones on average, or 50% of their mean depth, and mostly too deep. The tests of the method as it's run here weren't blind: the calculation, and our rules for which values count, were refined after results on those cases had been seen, though nothing was fitted to them. With an earlier build of VASP, no larger supercell and the atoms held, a blind test missed our pass mark on 17 donors, whose depths were 0.19 eV from measured ones on average (79% of the mean depth)."}, "values": {"host_band_gap_eV": 6.73, "stable_charges": null, "transition_levels": [{"charges": "+1/0", "above_valence_band_eV": 5.77, "below_conduction_band_eV": 0.95}, {"charges": "0/-2", "above_valence_band_eV": null, "below_conduction_band_eV": null}, {"charges": "-2/-3", "above_valence_band_eV": 6.65, "below_conduction_band_eV": 0.08}], "capture_of_a_carrier": {"charge_before": 0, "captures": "hole", "zero_phonon_line_eV": 5.77, "relaxation_energy_eV": 0.98, "mean_phonon_energy_meV": 54, "huang_rhys_factor": 18.2, "classical_barrier_to_nonradiative_capture_eV": 5.89, "emission_peak_if_radiative_eV": 4.8, "emission_width_at_300_K_eV": 0.61}}}}, "agreement": "This defect has no settled list of stable charges in r²SCAN, HSE06 or DD-RSH-CAM, so the functionals aren't compared on those, or on whether it has donor or acceptor levels. The one level that can be compared is (+1/0): HSE06 and DD-RSH-CAM put it 89% and 86% of the way up their gaps, and differ by 3% of the gap. Levels that aren't settled in r²SCAN, HSE06 and DD-RSH-CAM are left out of this comparison, and may differ more. These results aren't independent: the hybrids start from r²SCAN's structures and spins, or from each other's, and try no other charge, and r²SCAN takes HSE06's band edges.", "formation_energy_from_the_elements_in_mid_gap": {"about": "The guest comes from its element at 0 K, and any atom that it replaces returns to its own, so no compound limits their chemical potentials. The Fermi level is in the middle of HSE06's gap, and each method has its own lowest charge there. The elements have r²SCAN's structures and magnetic orders in each method, but for weak moments and moves worth under 0.05 eV, and any change that r²SCAN found in a larger supercell is added in each. Unless it's noted otherwise, the r²SCAN and rev-vdW-DF2 values are VASP's, shifted by our DFT code's difference from it on single points in r²SCAN. The HSE06 value comes from the same code and supercells as its levels, with no dispersion forces. The rev-vdW-DF2 value comes from single points in VASP on r²SCAN's structures and spins, at each charge within 0.5 eV of the lowest in r²SCAN. HSE06's and rev-vdW-DF2's formation energies haven't been checked against measurements. The shift of VASP's values is 0.23 eV downwards. The 4f electrons of Dy are held in the core, in the metal too, which may move all these values alike by some tenths of an eV.", "r²SCAN": {"program": "VASP, shifted towards our DFT code", "charge": 1, "energy_eV": 3.3}, "HSE06": {"no_value": "It isn't settled in this method."}, "rev-vdW-DF2": {"program": "VASP, shifted towards our DFT code", "charge": 1, "energy_eV": 3.22}, "agreement": {"on_the_sign": "they agree", "spread_eV": 0.08, "spread_as_percent_of_the_mean_size": 2}}, "explaining_quantities": {"about": "These are for the first supercell, and the charges that came out stable, except those whose energy is only an estimate. Each functional relaxes from the last one's structure, and stops once it's predicted to gain under 8 meV more (16 in r²SCAN, after its first step), so distances may be a few hundredths of an Å off its own minimum, or still the last one's. One k-point can split bonds that should be equal, by as much as 6% for a soft centre in a narrow gap, and so a splitting of that size doesn't show a real distortion. A guest's move off its site may be false too. Orbitals are Kohn–Sham ones at the supercell's one k-point, which misses the band edges, and count from that functional's own valence-band top with no correction for the cell's charge, so they aren't transition levels. The nearest atoms needn't all be bonded.", "host_band_edges_on_r²SCAN's_structure_with_the_mean_potentials_aligned": {"r²SCAN": {"valence_band_top_eV": 0.0, "conduction_band_bottom_eV": 4.52}, "HSE06": {"valence_band_top_eV": -0.75, "conduction_band_bottom_eV": 4.7}}, "host_static_permittivity_in_r²SCAN_principal_values": [12.7, 12.7, 12.7], "r²SCAN": {"moments_and_shares": "within VASP's atomic spheres", "nearest_atoms_of_the_replaced_atom_Å": {"O": [2.25, 2.25, 2.26, 2.26, 2.34, 2.34]}, "by_charge": {"+1": {"is_settled": false, "nearest_atoms_Å": {"O": [1.69, 1.7, 1.7, 1.7, 2.97, 2.98]}, "guest_off_its_site_Å": 0.36, "largest_move_of_a_host_atom_Å": 0.73, "the_cell's_moment_μB": 0, "highest_filled_orbital": {"eV": 0.25, "percent_on_the_guest": 0}, "lowest_empty_orbital": {"eV": 4.68, "percent_on_the_guest": 2}}, "0": {"is_settled": false, "nearest_atoms_Å": {"O": [1.67, 1.69, 1.69, 1.69, 2.94, 3.0]}, "guest_off_its_site_Å": 0.38, "largest_move_of_a_host_atom_Å": 0.82, "percent_of_the_trapped_carrier_on_the_guest": 1}, "-2": {"is_settled": false, "nearest_atoms_Å": {"O": [1.73, 1.74, 2.95, 3.17], "Dy": [3.06, 3.07]}, "guest_off_its_site_Å": 1.09, "largest_move_of_a_host_atom_Å": 0.69, "the_cell's_moment_μB": 1, "moment_on_the_guest_μB": 0.23, "highest_filled_orbital": {"eV": 3.31, "percent_on_the_guest": 36}, "lowest_empty_orbital": {"eV": 4.79, "percent_on_the_guest": 24}}}}, "HSE06": {"moments_and_shares": "Hirshfeld's and Voronoi's, in our DFT code", "nearest_atoms_of_the_replaced_atom_Å": {"O": [2.25, 2.25, 2.26, 2.26, 2.34, 2.34]}, "by_charge": {"+1": {"is_settled": false, "nearest_atoms_Å": {"O": [1.68, 1.68, 1.68, 1.68, 2.97, 2.97]}, "guest_off_its_site_Å": 0.35, "largest_move_of_a_host_atom_Å": 0.73, "the_cell's_moment_μB": 0, "highest_filled_orbital": {"eV": 0.21, "percent_on_the_guest": 0}, "lowest_empty_orbital": {"eV": 5.67, "percent_on_the_guest": 1}}, "0": {"is_settled": false, "nearest_atoms_Å": {"O": [1.66, 1.68, 1.68, 1.69, 2.94, 3.0]}, "guest_off_its_site_Å": 0.38, "largest_move_of_a_host_atom_Å": 0.83, "the_cell's_moment_μB": 1, "moment_on_the_guest_μB": 0.01, "highest_filled_orbital": {"eV": 4.26, "percent_on_the_guest": 1}, "lowest_empty_orbital": {"eV": 5.74, "percent_on_the_guest": 1}}, "-2": {"is_settled": false, "nearest_atoms_Å": {"O": [1.72, 1.73, 2.94, 3.15], "Dy": [3.07, 3.08]}, "guest_off_its_site_Å": 1.07, "largest_move_of_a_host_atom_Å": 0.69, "the_cell's_moment_μB": 1, "moment_on_the_guest_μB": 0.48, "highest_filled_orbital": {"eV": 3.78, "percent_on_the_guest": 48}, "lowest_empty_orbital": {"eV": 5.72, "percent_on_the_guest": 35}}}}, "DD-RSH-CAM": {"moments_and_shares": "Hirshfeld's and Voronoi's, in our DFT code", "nearest_atoms_of_the_replaced_atom_Å": {"O": [2.25, 2.25, 2.26, 2.26, 2.34, 2.34]}, "by_charge": {"+1": {"is_settled": false, "nearest_atoms_Å": {"O": [1.66, 1.66, 1.67, 1.67, 2.98, 2.98]}, "guest_off_its_site_Å": 0.35, "largest_move_of_a_host_atom_Å": 0.75, "the_cell's_moment_μB": 0, "highest_filled_orbital": {"eV": 0.24, "percent_on_the_guest": 0}, "lowest_empty_orbital": {"eV": 6.98, "percent_on_the_guest": 1}}, "0": {"is_settled": false, "nearest_atoms_Å": {"O": [1.64, 1.66, 1.66, 1.67, 2.94, 3.0]}, "guest_off_its_site_Å": 0.37, "largest_move_of_a_host_atom_Å": 0.85, "the_cell's_moment_μB": 1, "moment_on_the_guest_μB": 0.01, "highest_filled_orbital": {"eV": 4.79, "percent_on_the_guest": 0}, "lowest_empty_orbital": {"eV": 7.05, "percent_on_the_guest": 1}}, "-2": {"is_settled": false, "nearest_atoms_Å": {"O": [1.68, 1.69, 2.98, 3.17], "Dy": [3.07, 3.08]}, "guest_off_its_site_Å": 1.06, "largest_move_of_a_host_atom_Å": 0.71, "the_cell's_moment_μB": 1, "moment_on_the_guest_μB": 0.48, "highest_filled_orbital": {"eV": 4.33, "percent_on_the_guest": 49}, "lowest_empty_orbital": {"eV": 7.15, "percent_on_the_guest": 26}}, "-3": {"is_settled": false, "nearest_atoms_Å": {"O": [1.76, 1.78, 3.01, 3.23], "Dy": [3.08, 3.09]}, "guest_off_its_site_Å": 0.93, "largest_move_of_a_host_atom_Å": 0.84, "the_cell's_moment_μB": 0, "highest_filled_orbital": {"eV": 4.97, "percent_on_the_guest": 45}, "lowest_empty_orbital": {"eV": 7.24, "percent_on_the_guest": 2}}}}}, "structure": {"host": {"relaxed_in": "r²SCAN", "relaxed_by": "VASP 6.6.1", "cell": {"a": 10.599}, "sites": [["Dy", "8a", 0, 0, 0], ["Dy", "24d", 0.2823, 0, 0.25], ["O", "48e", 0.0986, 0.1412, 0.6295]], "starting_structure": "a calculated one from the Materials Project"}, "defect_in_r²SCAN": {"supercell_vectors_Å": [[0.0, 0.0, -10.599], [0.0, 10.599, 0.0], [10.599, 0.0, 0.0]], "the_16_nearest_atoms_from_the_guest_by_charge_Å": {"+1, not settled": [["O", -1.04, 0.92, 0.97], ["O", 0.85, 1.01, -1.06], ["O", -1.04, -0.92, -0.97], ["O", 0.85, -1.01, 1.06], ["O", 1.83, 1.76, 1.54], ["O", 1.83, -1.77, -1.55], ["Dy", 0.08, 2.34, 2.67], ["Dy", 0.08, -2.34, -2.67], ["Dy", 2.66, 0.08, 2.61], ["Dy", -2.62, 0.03, -2.65], ["Dy", -2.62, -0.04, 2.65], ["Dy", 2.66, 2.61, -0.25], ["Dy", 2.66, -0.08, -2.62], ["Dy", 2.65, -2.61, 0.25], ["Dy", -2.61, 2.66, 0.32], ["Dy", -2.61, -2.66, -0.32]], "0, not settled": [["O", 0.84, -1.02, 1.02], ["O", -1.04, 0.91, 0.97], ["O", 0.84, 1.01, -1.07], ["O", -1.05, -0.92, -0.97], ["O", 1.82, 1.7, 1.57], ["O", 1.86, -1.81, -1.5], ["Dy", 0.1, -2.36, -2.63], ["Dy", 0.1, 2.31, 2.7], ["Dy", -2.6, 0.01, -2.63], ["Dy", 2.66, 2.57, -0.19], ["Dy", 2.68, -0.12, -2.57], ["Dy", -2.6, 2.64, 0.36], ["Dy", -2.58, -2.68, -0.28], ["Dy", 2.6, -0.04, 2.69], ["Dy", -2.61, -0.07, 2.69], ["Dy", 2.66, -2.64, 0.3]], "-2, not settled": [["O", -0.75, 0.39, 1.51], ["O", -0.71, -1.47, -0.6], ["O", 2.11, 1.17, -1.71], ["Dy", -2.05, -0.38, -2.24], ["Dy", -2.08, 2.16, 0.66], ["O", 2.31, 1.22, 1.79], ["O", 2.32, -2.16, -1.06], ["Dy", 0.51, 2.46, -2.23], ["O", -3.21, 1.05, -0.91], ["O", 1.89, -2.01, 2.24], ["Dy", 0.61, 1.81, 3.0], ["O", -0.6, 0.91, -3.42], ["Dy", 0.62, -2.77, -2.24], ["O", -1.13, 3.43, -0.9], ["Dy", -2.12, -0.52, 3.07], ["Dy", -2.11, -3.15, 0.06]]}}}, "notes": {"on all the methods": ["Charges from +1 to −3 were calculated, in a supercell of 80 atoms whose images lie 10.6 Å apart. There, at one mean-value k-point, away from Γ, VASP relaxed 98 defect structures with PBEsol, and then, with r²SCAN, the best at each charge that the defect held. A relaxation stops, often at its first step in the second functional, once it is predicted to gain under 4 meV more in the first or 8 meV in the second (16 after its first step), and that gain is counted. One that runs out of steps may have up to 50 meV left. The size correction (after Kumagai and Oba) uses a static permittivity of 12.7. Of the structures in PBEsol, 52 began from random distortions on the reported site, at charges of +1, 0, −1, −2 and −3, and one of these came to no usable end. Where PBEsol left other forms near the best there, the lowest few were relaxed in r²SCAN too. Last, seven in PBEsol began from the best structure of a nearby charge. That stage, with its finds carried to nearby charges, lowered the first supercell's own state by 0.06 eV at −1. Each of two sites of Dy had its own search through the charges. The numbers here are for the site Dy2, on which the defect costs least in r²SCAN, to within 0.05 eV, at a charge of 0.", "The levels on the other site are only for information, and are from r²SCAN's energies in the first supercell, counted from HSE06's valence-band top. On Dy1 it costs 0.93 eV more in mid-gap, and has (+1/−1) at 4.42 eV.", "Only the nearest neighbours are listed, so longer bonds may be left out.", "An element's sites are numbered in the order in which the structure lists them.", "Every value leaves out spin–orbit coupling, which in r²SCAN narrows the host's gap by 0.02 eV (0%).", "The host was relaxed with its symmetry kept. On a coarser k-mesh that both codes took, VASP's gap with the supercell's PAW files differs from our DFT code's in HSE06 by +0.041 eV (+0.7%), and in DD-RSH-CAM by +0.044 eV (+0.7%). The conduction-band bottom is set by our DFT code's gap, so depths below it from VASP's cells would change by as much against VASP's own.", "DD-RSH-CAM's share of exact exchange comes from the electronic permittivity in r²SCAN, and wasn't made self-consistent. Fitted to the screening in the random-phase approximation on r²SCAN's bands, its inverse range is 1.41 Å⁻¹.", "The search can still miss a lower structure. In 91 settled defects of a random sample, twelve further random starting structures at each charge that they held lowered the least energy at some Fermi level by over 0.1 eV in 11, in r²SCAN's first supercell. The median of those falls was 0.4 eV (17% of the gap), and the largest 1.9 eV. Counting unstable charges too, 27 of 424 states fell by over 0.1 eV. This record's values include no such further random structures.", "Our DFT code ran the hybrids, and any G₀W₀, on VASP's lattice, where its own r²SCAN has this crystal under a pressure of 3.3 GPa. ", "At a charge of −1, the stage with random starts replaced the search's earlier state, for a gain of under 0.5 eV. That earlier state didn't go on to any larger supercell or hybrid, where it could be the lower. ", "To scale any error here, 0.1 eV is 1.8% of this crystal's gap in HSE06. The tests and other runs of ours that the methods' notes cite mostly used earlier builds of the programs."], "on r²SCAN": ["Aligned by the mean electrostatic potential, HSE06's valence-band top lies 0.75 eV below r²SCAN's, and its conduction-band bottom 0.18 eV above r²SCAN's, whose gap is 4.52 eV with the supercell's settings. The 4f electrons of Dy are held in the core, so any band edge, level or trapping that they would bring is left out. Unless it is said below, a deep level stays put while those edges move, so its depth changes by that edge's shift.", "With r²SCAN, VASP also relaxed the states that are stable or nearly so in a larger supercell, of 160 atoms whose images lie 15.0 Å apart, and corrected them likewise. That changed their energies by −0.02 eV at +1, −0.03 eV at 0, −0.05 eV at 0 with the electron trapped, +0.04 eV at −1, +0.03 eV at −2 and +0.05 eV at −3. The results include those changes, while the structures and the relaxation that follows a capture are the first cell's. Any other charge takes the change of the nearest one that was repeated without a trapped carrier. Counting from the valence-band top, the first cell alone gave (+1/0) at 4.63 eV; (0/−2) unsettled at 5.01 eV. Not all of that is settled.", "The charges' crossing (+1/−2) lies 4.90 eV above the valence-band top.", "At a charge of +1, it has 4 O at 1.70 Å, where Dy had 6 O at 2.25 to 2.34 Å (of which 2 O are now 2.98 Å away), and lies 0.4 Å off the site, and 2 O atoms have moved 0.7 Å towards the defect's site. At a charge of −2, with one unpaired electron and 42% of the atoms' spin on one Si, it has 2 O at 1.73 Å, where Dy had 6 O at 2.25 to 2.34 Å (of which 4 O are now 2.95 to 3.55 Å away), and lies 1.1 Å off the site. At a charge of 0 the defect has the localised electron. It is shared by two Dy, which close from 4.08 to 3.85 Å and hold 30% and 26% of its orbital.", "At a charge of −1 it or the atoms near it can rearrange, but the best such structure that was found misses being stable by 0.31 eV where it comes nearest: it has 3 O at 1.78 to 1.86 Å, where Dy had 6 O at 2.25 to 2.34 Å (of which 3 O are now 2.94 to 3.35 Å away), and lies 0.4 Å off the site, and one O atom has moved 0.8 Å away from the defect's site.", "The following capture's numbers are only for information, and aren't settled, since the energy of one of its two charges isn't. At a charge of 0 the defect can capture a hole from the valence-band top, which frees 4.60 eV. The atoms then move, by 3.1 amu^½ Å in mass-weighted distance, and give 1.01 eV to phonons, so the emission peaks at 3.59 eV. Of that relaxation, 0.29 eV is the correction for the cell's size, mostly for the ions' polarisation beyond it. The motion and its forces are only those within the cell. By the forces that set off that motion, the phonons' mean energy is 50 meV, and so the Huang–Rhys factor is 20. That makes the band 0.53 eV wide at half its height in the cold, and 0.61 eV at 300 K. The two states' parabolas cross 3.2 eV up, which is the classical barrier to capture without light. Any error in HSE06's gap passes into these energies.", "At a charge of 0 the electron is loosely trapped. In our tests such ones came out up to 1.1 eV deeper than in HSE06, so that charge's energy and levels aren't settled. The closed shell at a charge of −1 came out unstable beside a stable open one, from whose structure it may not have been started. So a lower form or spin of it may have been missed, and its energy and levels aren't settled. Whether a charge more negative than 0 is stable isn't known, since that turns on an energy that this method can't give.", "These numbers aren't settled, and are only for information. The charges that came out stable are +1, 0 and −2. With the Fermi level at the valence-band top, the formation energy came out at 3.13 eV at a charge of 0, 8.49 eV at −1, 13.23 eV at −2 and 18.90 eV at −3. A localised carrier's energy is from an orbital of the distorted cell without it, and moves with its band edge from r²SCAN to HSE06. Counted from the valence-band top, the runs put the level (+1/0) at 4.60 eV and the level (0/−2) at 5.05 eV.", "O₂ is taken as no richer than at 1000 K and 1 bar, and all else is at 0 K. With the Fermi level less than 1.47 eV above the valence-band top its energy is below zero, so it would form until it had pushed the Fermi level back.", "HSE06 often makes so wide a gap too narrow, by a few tenths of an eV or, in the widest, by over 2 eV, so levels may lie further from one edge or both than is given, and one just inside the true gap may be missed. The edges' error also passes into the formation energies of charged states, and of those with a shallow or localised carrier.", "The chemical potentials rest on energies at 0 K in r²SCAN, by our DFT code, of the elements, the host and any competing phases, each relaxed within its symmetry and searched for lower magnetic states in small cells. Those phases were picked from lists of known and predicted crystals by earlier calculations and learned potentials' estimates, so one may have been missed. Unmeasured cells that seem to be only the host with a little of the guest weren't counted.", "The potentials depend on a compound of which our lists have no measured structure. If it isn't really so stable, the defect would usually cost less.", "In our DFT code's runs too the 4f electrons of Dy were held in the core, which can put a potential that is counted from the metal some tenths of an eV off."], "on HSE06": ["Our DFT code then relaxed the perfect cell and six of the defect's structures in HSE06, on the same lattice. The perfect cell's atoms hardly moved. The valence-band top and the gap of 5.46 eV are HSE06's by our DFT code for the crystal's own cell, whose atoms were relaxed likewise, but on a k-mesh and with its symmetry kept. That widened the gap by 0.01 eV. The 4f electrons of Dy are held in the core, so any band edge, level or trapping that they would bring is left out.", "The study in r²SCAN has these doubts. At a charge of 0 the electron is loosely trapped. In our tests such ones came out up to 1.1 eV deeper than in HSE06, so that charge's energy and levels aren't settled. The closed shell at a charge of −1 came out unstable beside a stable open one, from whose structure it may not have been started. So a lower form or spin of it may have been missed, and its energy and levels aren't settled. Whether a charge more negative than 0 is stable isn't known, since that turns on an energy that this method can't give. The hybrid started only from its structures, so a level beside a charge of −1 isn't settled here either.", "At each structure's end our DFT code searched for a lower electronic state, with the net spin free. The atoms were held in that search, so it can miss a state that is lower only once they have moved. For the states that count it found none more than 0.03 eV lower.", "With r²SCAN, VASP also relaxed the states that are stable or nearly so in a larger supercell, of 160 atoms whose images lie 15.0 Å apart, and corrected them likewise. That changed their energies by −0.02 eV at +1, −0.05 eV at 0, +0.04 eV at −1, +0.03 eV at −2 and +0.05 eV at −3. HSE06 wasn't run in that cell, and its energies at those charges are given the same changes. Any other charge takes the change of the nearest one that was repeated without a trapped carrier. Where its own electron is spread and not trapped, that state takes the change of the one without it.", "As the Fermi level rises through the gap, the defect's charge seems to go from +1 to 0, then −2. (+1/0) lies 4.85 eV above the valence-band top and 0.61 eV below the conduction-band bottom. (0/−2) isn't settled, and came out 5.12 eV above the valence-band top and 0.34 eV below the conduction-band bottom. It takes more than one electron at once (negative U), and there the charge −1 lies 0.21 eV higher.", "Counting from the valence-band top, the study from r²SCAN's energies, in HSE06's gap of 5.45 eV on r²SCAN's structure, has (+1/0) at 4.60 eV; (0/−2) unsettled at 5.05 eV. That study's energy at a charge of 0 isn't plain r²SCAN's, whose self-interaction tends to spread a carrier. The trapped electron's energy is taken from its orbital, as calculated in the same structure without that carrier. Not all of that study's levels are settled.", "At a charge of +1, it has 4 O at 1.68 Å, where Dy had 6 O at 2.25 to 2.34 Å (of which 2 O are now 2.97 Å away), and lies 0.3 Å off the site, and 2 O atoms have moved 0.7 Å towards the defect's site. At a charge of 0, with one unpaired electron and 50% of the atoms' spin on two Dy, it has 4 O at 1.66 to 1.69 Å, where Dy had 6 O at 2.25 to 2.34 Å (of which 2 O are now 2.94 to 3.00 Å away), and lies 0.4 Å off the site, and 2 O atoms have moved 0.7 to 0.8 Å towards the defect's site. At a charge of −2, with one unpaired electron and 48% of the atoms' spin on one Si, it has 2 O at 1.72 Å, where Dy had 6 O at 2.25 to 2.34 Å (of which 4 O are now 2.94 to 3.52 Å away), and lies 1.1 Å off the site.", "At a charge of −1 it can rearrange, but the best such structure that was found misses being stable by 0.21 eV where it comes nearest: it has 3 O at 1.77 to 1.84 Å, where Dy had 6 O at 2.25 to 2.34 Å (of which 3 O are now 2.93 to 3.34 Å away), and lies 0.4 Å off the site, and one O atom has moved 0.8 Å away from the defect's site.", "The defect's own relaxation in HSE06 gained 0.02 eV at +1, 0.01 eV at 0, 0.02 eV at −1, 0.02 eV at −2 and 0.02 eV at −3. With self-interaction taken out, the study in r²SCAN traps an electron 0.85 eV from the conduction-band bottom, at a charge of 0. Methods can differ by half an eV or more on such a carrier, even on one structure.", "At a charge of 0 the defect can capture a hole from the valence-band top, which frees 4.85 eV. The atoms then move, by 3.1 amu^½ Å in mass-weighted distance, and give 0.96 eV to phonons, so the emission peaks at 3.89 eV. Of that relaxation, 0.25 eV is the correction for the cell's size, mostly for the ions' polarisation beyond it. The motion and its forces are only those within the cell. By the forces that set off that motion, the phonons' mean energy is 51 meV, and so the Huang–Rhys factor is 19. That makes the band 0.52 eV wide at half its height in the cold, and 0.60 eV at 300 K. The two states' parabolas cross 3.9 eV up, which is the classical barrier to capture without light. Any error in HSE06's gap passes into these energies. Stiff modes rule the phonons' mean energy, so the Huang–Rhys factor is a lower bound. This hybrid's light, as it's calculated here, wasn't checked against measurement.", "HSE06 often makes so wide a gap too narrow, by a few tenths of an eV or, in the widest, by over 2 eV, so levels may lie further from one edge or both than is given, and one just inside the true gap may be missed."], "on DD-RSH-CAM": ["Our DFT code then relaxed the perfect cell and six of the defect's structures in DD-RSH-CAM, on the same lattice. The perfect cell's atoms hardly moved. The valence-band top and the gap of 6.73 eV are DD-RSH-CAM's by our DFT code for the crystal's own cell, whose atoms were relaxed likewise, but on a k-mesh and with its symmetry kept. That narrowed the gap by 0.01 eV. The 4f electrons of Dy are held in the core, so any band edge, level or trapping that they would bring is left out. DD-RSH-CAM's share of exact exchange falls from 100% at short range to 25% at long range, which is the inverse of the crystal's electronic permittivity, and is half way between at 0.3 Å.", "The study in r²SCAN has these doubts. At a charge of 0 the electron is loosely trapped. In our tests such ones came out up to 1.1 eV deeper than in HSE06, so that charge's energy and levels aren't settled. The closed shell at a charge of −1 came out unstable beside a stable open one, from whose structure it may not have been started. So a lower form or spin of it may have been missed, and its energy and levels aren't settled. Whether a charge more negative than 0 is stable isn't known, since that turns on an energy that this method can't give. The hybrid started only from its structures, so a level beside a charge of −1 isn't settled here either.", "At each structure's end our DFT code searched for a lower electronic state, with the net spin free. The atoms were held in that search, so it can miss a state that is lower only once they have moved. For the states that count it found none more than 0.03 eV lower.", "With r²SCAN, VASP also relaxed the states that are stable or nearly so in a larger supercell, of 160 atoms whose images lie 15.0 Å apart, and corrected them likewise. That changed their energies by −0.02 eV at +1, −0.05 eV at 0, +0.04 eV at −1, +0.03 eV at −2 and +0.05 eV at −3. DD-RSH-CAM wasn't run in that cell, and its energies at those charges are given the same changes. Any other charge takes the change of the nearest one that was repeated without a trapped carrier. Where its own electron is spread and not trapped, that state takes the change of the one without it.", "As the Fermi level rises through the gap, the defect's charge seems to go from +1 to 0, then −2, then −3. (+1/0) lies 5.77 eV above the valence-band top and 0.95 eV below the conduction-band bottom. (0/−2) isn't settled, and came out 6.21 eV above the valence-band top and 0.52 eV below the conduction-band bottom. It takes more than one electron at once (negative U), and there the charge −1 lies 0.30 eV higher. (−2/−3) lies 6.65 eV above the valence-band top and 0.08 eV below the conduction-band bottom.", "Counting from the valence-band top, the study from r²SCAN's energies, in HSE06's gap of 5.5 eV, has (+1/0) at 4.60 eV; (0/−2) unsettled at 5.05 eV. That puts (+1/0) 0.85 eV below HSE06's conduction-band bottom. That study's energy at a charge of 0 isn't plain r²SCAN's, whose self-interaction tends to spread a carrier. The trapped electron's energy is taken from its orbital, as calculated in the same structure without that carrier. Not all of that study's levels are settled.", "At a charge of +1, it has 4 O at 1.67 Å, where Dy had 6 O at 2.25 to 2.34 Å (of which 2 O are now 2.98 Å away), and lies 0.4 Å off the site, and 2 O atoms have moved 0.8 Å towards the defect's site. At a charge of 0, with one unpaired electron and 50% of the atoms' spin on two Dy, it has 4 O at 1.64 to 1.67 Å, where Dy had 6 O at 2.25 to 2.34 Å (of which 2 O are now 2.94 to 3.00 Å away), and lies 0.4 Å off the site, and 2 O atoms have moved 0.7 to 0.8 Å towards the defect's site. At a charge of −2, with one unpaired electron and 48% of the atoms' spin on one Si, it has 2 O at 1.69 Å, where Dy had 6 O at 2.25 to 2.34 Å (of which 4 O are now 2.98 to 3.51 Å away), and lies 1.1 Å off the site, and one O atom has moved 0.7 Å away from the defect's site. At a charge of −3, it has 2 O at 1.77 Å, where Dy had 6 O at 2.25 to 2.34 Å (of which 4 O are now 3.01 to 3.51 Å away), and lies 0.9 Å off the site, and one O atom has moved 0.8 Å away from the defect's site.", "At a charge of −1 it can rearrange, but the best such structure that was found misses being stable by 0.30 eV where it comes nearest: it has 3 O at 1.72 to 1.78 Å, where Dy had 6 O at 2.25 to 2.34 Å (of which 3 O are now 2.98 to 3.45 Å away), and lies 0.4 Å off the site, and one O atom has moved 0.9 Å away from the defect's site.", "The defect's own relaxation in DD-RSH-CAM gained 0.06 eV at +1, 0.05 eV at 0, 0.08 eV at −1, 0.05 eV at −2 and 0.05 eV at −3. With self-interaction taken out, the study in r²SCAN traps an electron 0.85 eV from the conduction-band bottom, at a charge of 0. Methods can differ by half an eV or more on such a carrier, even on one structure.", "At a charge of 0 the defect can capture a hole from the valence-band top, which frees 5.77 eV. The atoms then move, by 3.0 amu^½ Å in mass-weighted distance, and give 0.98 eV to phonons, so the emission peaks at 4.80 eV. Of that relaxation, 0.26 eV is the correction for the cell's size, mostly for the ions' polarisation beyond it. The motion and its forces are only those within the cell. By the forces that set off that motion, the phonons' mean energy is 54 meV, and so the Huang–Rhys factor is 18. That makes the band 0.54 eV wide at half its height in the cold, and 0.61 eV at 300 K. The two states' parabolas cross 5.9 eV up, which is the classical barrier to capture without light. Any error in DD-RSH-CAM's gap passes into these energies. Stiff modes rule the phonons' mean energy, so the Huang–Rhys factor is a lower bound. This hybrid's light, as it's calculated here, wasn't checked against measurement.", "That near the conduction-band bottom, and at so high a charge, (−2/−3) may not lie in the gap at all, given the error of the correction for the cell's size.", "In our tests on oxides of Zn, Cd or main-group metals, DD-RSH-CAM's gap was usually wider than the measured one, in nine of them by 0.7 eV on average. So this gap may be too wide, and levels may lie nearer one edge or both than is given."]}, "run_times": ["HSE06 single point, with a search for lower states, in our DFT code, 2 runs (80 atoms): 166 to 390 s each on 8 vCPUs (AMD EPYC, Intel Xeon).", "HSE06 relaxation, with a search for lower states, in our DFT code, 7 runs (80 atoms): 262 to 2,424 s each on 8 vCPUs (AMD EPYC, Intel Xeon).", "HSE06 band edges of the host in our DFT code (40 atoms): 62 s on 16 vCPUs (AMD EPYC).", "HSE06 relaxation of the host's own cell in our DFT code (40 atoms): 125 s on 8 vCPUs (AMD EPYC).", "HSE06 band edges of the host in our DFT code (40 atoms): 200 s on 8 vCPUs (Intel Xeon).", "DD-RSH-CAM single point, with a search for lower states, in our DFT code, 2 runs (80 atoms): 447 to 574 s each on 8 vCPUs (AMD EPYC, Intel Xeon).", "DD-RSH-CAM relaxation, with a search for lower states, in our DFT code, 7 runs (80 atoms): 232 to 2,803 s each on 8 vCPUs (AMD EPYC, Intel Xeon).", "DD-RSH-CAM band edges of the host in our DFT code (40 atoms): 78 s on 16 vCPUs (AMD EPYC).", "DD-RSH-CAM relaxation of the host's own cell in our DFT code (40 atoms): 244 s on 8 vCPUs (AMD EPYC).", "DD-RSH-CAM band edges of the host in our DFT code (40 atoms): 572 s on 8 vCPUs (Intel Xeon).", "HSE06 single point of a reference in our DFT code, 2 runs (2 atoms): 11 to 31 s each on 8 vCPUs (AMD EPYC).", "r²SCAN single point, with a search for lower states, in our DFT code, 4 runs (80 atoms): 59 to 141 s each on 8 vCPUs (AMD EPYC, Intel Xeon).", "r²SCAN single point of a reference in our DFT code, 2 runs (2 atoms): 3 to 4 s each on 8 vCPUs (AMD EPYC)."]}